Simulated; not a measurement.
{"material": "amorphous Zr₀.₈Hf₀.₂O₂ on GaN", "family": "amorphous insulators on GaN and silicon carbide", "design": {"channel": "GaN", "host": "Zr", "guest": "Hf", "share": 0.2, "nitrogen": 0}, "what": "one periodic stack of amorphous Zr₀.₈Hf₀.₂O₂ and GaN(0001), with two interfaces", "formula": "Ga120Hf7Zr28H18N120O79", "method": "Quenched from the melt with the learned potential PET-MAD, and partly relaxed in r²SCAN with the channel's inner planes held. The barriers use this stack's line-up, HSE06 edges for the channel, and dielectric-dependent PBE0 edges for the vibrating glass. The channel is two mirrored halves, whose backs are capped with hydrogen and face each other across a gap.", "check_against_measurements": {"summary": "Barriers for holes were compared with 18 photoemission values from three groups, mostly of simple oxides on GaN. A change of insulator within one group's values was 0.63 eV off, against 1.03 eV for predicting no change, but among the metal oxides alone it was hardly better than predicting no change. Barriers for electrons failed the same check (1.6 eV off, no better than no change), and oxynitrides, the interface's own dipole and the other properties are unchecked.", "properties": {"barrier for holes": {"bar": "missed, with an error in a change of 0.63 eV, where 0.5 was allowed and predicting no change gives 1.03", "least_change_taken_as_resolved": "0.65 eV"}}, "failed": {"barrier for electrons": "an error in a change of 1.63 eV, against a bar of 0.50 and 1.60 for predicting no change"}}, "caveats": ["The hybrid's gaps of these glasses can miss those of real films by about 2 eV either way. Silica's is 9.9 eV against a measured 8.9 (Afanas'ev and Stesmans, 2000), and MgO's barriers on GaN are 2.3 eV for holes and 0.1 for electrons, against a measured 1.2 and 2.8 (Supardan and colleagues, 2019)."], "caution": "Some of these results are doubtful; see the notes after them.", "against_photoemission": "This very pair wasn't compared. In the check's ZrO₂ on GaN, the insulator's conduction edge over the channel's valence edge is 0.32 eV below one group's measured value, and the barrier for holes is 0.75 eV above one group's measured value. This design may miss by another amount.", "quench_ps": 13.8, "barriers_ev": {"electrons": 1.072, "holes": 1.302}, "r2scan_gap_at_one_k_point_ev": 2.276, "largest_force_left_ev_angstrom": 0.059, "structure_from_learned_potential": {"lattice_angstrom": [[9.567, 5.524, 0.0], [-9.567, 5.524, 0.0], [0.0, 0.0, 44.536]], "sites_fractional": [["Ga", 0.0045, 0.501, 0.6298], ["Ga", 0.1693, 0.8335, 0.6317], ["Ga", 0.0018, 0.9948, 0.6283], ["Ga", 0.1627, 0.3268, 0.6313], ["Ga", 0.3352, 0.6599, 0.632], ["Ga", 0.3369, 0.1676, 0.6303], ["Ga", 0.5041, 0.4959, 0.6298], ["Ga", 0.6671, 0.8294, 0.6302], ["Ga", 0.4934, 0.9911, 0.6277], ["Ga", 0.6724, 0.3324, 0.6301], ["Ga", 0.8371, 0.6616, 0.631], ["Ga", 0.8314, 0.1618, 0.6287], ["N", 0.1731, 0.6688, 0.6168], ["N", 0.3313, 0.9985, 0.6151], ["N", 0.1681, 0.1648, 0.6161], ["N", 0.3322, 0.492, 0.6164], ["N", 0.4988, 0.8258, 0.6155], ["N", 0.5047, 0.3309, 0.6156], ["N", 0.6721, 0.6656, 0.6161], ["N", 0.8339, 0.9953, 0.6153], ["N", 0.6635, 0.1599, 0.6157], ["N", 0.8384, 0.4996, 0.6147], ["N", 0.002, 0.8288, 0.6157], ["N", 0.9982, 0.3304, 0.6159], ["Ga", 0.1682, 0.6677, 0.5724], ["Ga", 0.3323, 0.9996, 0.5716], ["Ga", 0.1673, 0.1671, 0.5719], ["Ga", 0.3331, 0.499, 0.5723], ["Ga", 0.4995, 0.8315, 0.5717], ["Ga", 0.5008, 0.333, 0.5719], ["Ga", 0.668, 0.6668, 0.5721], ["Ga", 0.833, 0.9989, 0.5715], ["Ga", 0.6662, 0.1662, 0.5717], ["Ga", 0.8342, 0.5005, 0.5716], ["Ga", 0.0003, 0.832, 0.5719], ["Ga", 0.0001, 0.3333, 0.5718], ["N", 0.0, 0.5, 0.5573], ["N", 0.1667, 0.8333, 0.5573], ["N", 0.0, 0.0, 0.5573], ["N", 0.1667, 0.3333, 0.5573], ["N", 0.3333, 0.6667, 0.5573], ["N", 0.3333, 0.1667, 0.5573], ["N", 0.5, 0.5, 0.5573], ["N", 0.6667, 0.8333, 0.5573], ["N", 0.5, 0.0, 0.5573], ["N", 0.6667, 0.3333, 0.5573], ["N", 0.8333, 0.6667, 0.5573], ["N", 0.8333, 0.1667, 0.5573], ["Ga", 0.0, 0.5, 0.5134], ["Ga", 0.1667, 0.8333, 0.5134], ["Ga", 0.0, 0.0, 0.5134], ["Ga", 0.1667, 0.3333, 0.5134], ["Ga", 0.3333, 0.6667, 0.5134], ["Ga", 0.3333, 0.1667, 0.5134], ["Ga", 0.5, 0.5, 0.5134], ["Ga", 0.6667, 0.8333, 0.5134], ["Ga", 0.5, 0.0, 0.5134], ["Ga", 0.6667, 0.3333, 0.5134], ["Ga", 0.8333, 0.6667, 0.5134], ["Ga", 0.8333, 0.1667, 0.5134], ["N", 0.1667, 0.6667, 0.499], ["N", 0.3333, 1.0, 0.499], ["N", 0.1667, 0.1667, 0.499], ["N", 0.3333, 0.5, 0.499], ["N", 0.5, 0.8333, 0.499], ["N", 0.5, 0.3333, 0.499], ["N", 0.6667, 0.6667, 0.499], ["N", 0.8333, 1.0, 0.499], ["N", 0.6667, 0.1667, 0.499], ["N", 0.8333, 0.5, 0.499], ["N", 0.0, 0.8333, 0.499], ["N", 1.0, 0.3333, 0.499], ["Ga", 0.1667, 0.6667, 0.455], ["Ga", 0.3333, 1.0, 0.455], ["Ga", 0.1667, 0.1667, 0.455], ["Ga", 0.3333, 0.5, 0.455], ["Ga", 0.5, 0.8333, 0.455], ["Ga", 0.5, 0.3333, 0.455], ["Ga", 0.6667, 0.6667, 0.455], ["Ga", 0.8333, 1.0, 0.455], ["Ga", 0.6667, 0.1667, 0.455], ["Ga", 0.8333, 0.5, 0.455], ["Ga", 0.0, 0.8333, 0.455], ["Ga", 1.0, 0.3333, 0.455], ["N", 0.0, 0.5, 0.4407], ["N", 0.1667, 0.8333, 0.4407], ["N", 0.0, 0.0, 0.4407], ["N", 0.1667, 0.3333, 0.4407], ["N", 0.3333, 0.6667, 0.4407], ["N", 0.3333, 0.1667, 0.4407], ["N", 0.5, 0.5, 0.4407], ["N", 0.6667, 0.8333, 0.4407], ["N", 0.5, 0.0, 0.4407], ["N", 0.6667, 0.3333, 0.4407], ["N", 0.8333, 0.6667, 0.4407], ["N", 0.8333, 0.1667, 0.4407], ["Ga", 0.0, 0.5, 0.3967], ["Ga", 0.1667, 0.8333, 0.3967], ["Ga", 0.0, 0.0, 0.3967], ["Ga", 0.1667, 0.3333, 0.3967], ["Ga", 0.3333, 0.6667, 0.3967], ["Ga", 0.3333, 0.1667, 0.3967], ["Ga", 0.5, 0.5, 0.3967], ["Ga", 0.6667, 0.8333, 0.3967], ["Ga", 0.5, 0.0, 0.3967], ["Ga", 0.6667, 0.3333, 0.3967], ["Ga", 0.8333, 0.6667, 0.3967], ["Ga", 0.8333, 0.1667, 0.3967], ["N", 0.1667, 0.6667, 0.3824], ["N", 0.3333, 1.0, 0.3824], ["N", 0.1667, 0.1667, 0.3824], ["N", 0.3333, 0.5, 0.3824], ["N", 0.5, 0.8333, 0.3824], ["N", 0.5, 0.3333, 0.3824], ["N", 0.6667, 0.6667, 0.3824], ["N", 0.8333, 1.0, 0.3824], ["N", 0.6667, 0.1667, 0.3824], ["N", 0.8333, 0.5, 0.3824], ["N", 0.0, 0.8333, 0.3824], ["N", 1.0, 0.3333, 0.3824], ["H", 0.3333, 1.0, 0.3595], ["H", 0.1667, 0.1667, 0.3595], ["H", 0.3333, 0.5, 0.3595], ["H", 0.5, 0.8333, 0.3595], ["H", 0.6667, 0.6667, 0.3595], ["H", 0.6667, 0.1667, 0.3595], ["H", 0.8333, 0.5, 0.3595], ["H", 0.0, 0.8333, 0.3595], ["H", 1.0, 0.3333, 0.3595], ["Ga", 0.9989, 0.5035, 0.9989], ["Ga", 0.1646, 0.8371, 0.0017], ["Ga", 0.9953, 0.9996, 0.0009], ["Ga", 0.1649, 0.3313, 0.0007], ["Ga", 0.3318, 0.6657, 0.0006], ["Ga", 0.335, 0.17, 0.0008], ["Ga", 0.5025, 0.5048, 0.0013], ["Ga", 0.6625, 0.8364, 0.0], ["Ga", 0.491, 0.9972, 0.0009], ["Ga", 0.6671, 0.3351, 0.0004], ["Ga", 0.8293, 0.6669, 0.0017], ["Ga", 0.8308, 0.1698, 0.9978], ["N", 0.1656, 0.6685, 0.014], ["N", 0.3297, 0.0025, 0.0158], ["N", 0.1659, 0.1659, 0.0145], ["N", 0.3322, 0.4988, 0.0145], ["N", 0.496, 0.8332, 0.0149], ["N", 0.5015, 0.3369, 0.0149], ["N", 0.6661, 0.6725, 0.0153], ["N", 0.828, 0.0032, 0.0142], ["N", 0.6622, 0.1646, 0.0132], ["N", 0.8329, 0.5011, 0.0148], ["N", 0.9961, 0.8339, 0.0153], ["N", 0.998, 0.3356, 0.0136], ["Ga", 0.1664, 0.6665, 0.0581], ["Ga", 0.3331, 0.0005, 0.0589], ["Ga", 0.1668, 0.1665, 0.0583], ["Ga", 0.3332, 0.4998, 0.0583], ["Ga", 0.4997, 0.8332, 0.0584], ["Ga", 0.5005, 0.3338, 0.0585], ["Ga", 0.6668, 0.6678, 0.0587], ["Ga", 0.8322, 0.0007, 0.0579], ["Ga", 0.6666, 0.1663, 0.0577], ["Ga", 0.8337, 0.5, 0.0584], ["Ga", 0.9995, 0.8336, 0.0587], ["Ga", 0.9993, 0.3335, 0.0577], ["N", 0.0, 0.5, 0.0727], ["N", 0.1667, 0.8333, 0.0727], ["N", 0.0, 0.0, 0.0727], ["N", 0.1667, 0.3333, 0.0727], ["N", 0.3333, 0.6667, 0.0727], ["N", 0.3333, 0.1667, 0.0727], ["N", 0.5, 0.5, 0.0727], ["N", 0.6667, 0.8333, 0.0727], ["N", 0.5, 0.0, 0.0727], ["N", 0.6667, 0.3333, 0.0727], ["N", 0.8333, 0.6667, 0.0727], ["N", 0.8333, 0.1667, 0.0727], ["Ga", 0.0, 0.5, 0.1166], ["Ga", 0.1667, 0.8333, 0.1166], ["Ga", 0.0, 0.0, 0.1166], ["Ga", 0.1667, 0.3333, 0.1166], ["Ga", 0.3333, 0.6667, 0.1166], ["Ga", 0.3333, 0.1667, 0.1166], ["Ga", 0.5, 0.5, 0.1166], ["Ga", 0.6667, 0.8333, 0.1166], ["Ga", 0.5, 0.0, 0.1166], ["Ga", 0.6667, 0.3333, 0.1166], ["Ga", 0.8333, 0.6667, 0.1166], ["Ga", 0.8333, 0.1667, 0.1166], ["N", 0.1667, 0.6667, 0.131], ["N", 0.3333, 1.0, 0.131], ["N", 0.1667, 0.1667, 0.131], ["N", 0.3333, 0.5, 0.131], ["N", 0.5, 0.8333, 0.131], ["N", 0.5, 0.3333, 0.131], ["N", 0.6667, 0.6667, 0.131], ["N", 0.8333, 1.0, 0.131], ["N", 0.6667, 0.1667, 0.131], ["N", 0.8333, 0.5, 0.131], ["N", 0.0, 0.8333, 0.131], ["N", 1.0, 0.3333, 0.131], ["Ga", 0.1667, 0.6667, 0.1749], ["Ga", 0.3333, 1.0, 0.1749], ["Ga", 0.1667, 0.1667, 0.1749], ["Ga", 0.3333, 0.5, 0.1749], ["Ga", 0.5, 0.8333, 0.1749], ["Ga", 0.5, 0.3333, 0.1749], ["Ga", 0.6667, 0.6667, 0.1749], ["Ga", 0.8333, 1.0, 0.1749], ["Ga", 0.6667, 0.1667, 0.1749], ["Ga", 0.8333, 0.5, 0.1749], ["Ga", 0.0, 0.8333, 0.1749], ["Ga", 1.0, 0.3333, 0.1749], ["N", 0.0, 0.5, 0.1893], ["N", 0.1667, 0.8333, 0.1893], ["N", 0.0, 0.0, 0.1893], ["N", 0.1667, 0.3333, 0.1893], ["N", 0.3333, 0.6667, 0.1893], ["N", 0.3333, 0.1667, 0.1893], ["N", 0.5, 0.5, 0.1893], ["N", 0.6667, 0.8333, 0.1893], ["N", 0.5, 0.0, 0.1893], ["N", 0.6667, 0.3333, 0.1893], ["N", 0.8333, 0.6667, 0.1893], ["N", 0.8333, 0.1667, 0.1893], ["Ga", 0.0, 0.5, 0.2333], ["Ga", 0.1667, 0.8333, 0.2333], ["Ga", 0.0, 0.0, 0.2333], ["Ga", 0.1667, 0.3333, 0.2333], ["Ga", 0.3333, 0.6667, 0.2333], ["Ga", 0.3333, 0.1667, 0.2333], ["Ga", 0.5, 0.5, 0.2333], ["Ga", 0.6667, 0.8333, 0.2333], ["Ga", 0.5, 0.0, 0.2333], ["Ga", 0.6667, 0.3333, 0.2333], ["Ga", 0.8333, 0.6667, 0.2333], ["Ga", 0.8333, 0.1667, 0.2333], ["N", 0.1667, 0.6667, 0.2476], ["N", 0.3333, 1.0, 0.2476], ["N", 0.1667, 0.1667, 0.2476], ["N", 0.3333, 0.5, 0.2476], ["N", 0.5, 0.8333, 0.2476], ["N", 0.5, 0.3333, 0.2476], ["N", 0.6667, 0.6667, 0.2476], ["N", 0.8333, 1.0, 0.2476], ["N", 0.6667, 0.1667, 0.2476], ["N", 0.8333, 0.5, 0.2476], ["N", 0.0, 0.8333, 0.2476], ["N", 1.0, 0.3333, 0.2476], ["H", 0.3333, 1.0, 0.2705], ["H", 0.1667, 0.1667, 0.2705], ["H", 0.3333, 0.5, 0.2705], ["H", 0.5, 0.8333, 0.2705], ["H", 0.6667, 0.6667, 0.2705], ["H", 0.6667, 0.1667, 0.2705], ["H", 0.8333, 0.5, 0.2705], ["H", 0.0, 0.8333, 0.2705], ["H", 1.0, 0.3333, 0.2705], ["O", 0.9886, 0.768, 0.8529], ["Zr", 0.8402, 0.3542, 0.926], ["O", 0.0046, 0.4341, 0.7836], ["O", 0.5361, 0.8458, 0.7868], ["Zr", 0.3138, 0.0055, 0.9305], ["O", 0.0188, 0.3425, 0.9126], ["O", 0.8244, 0.6704, 0.9601], ["Zr", 0.1439, 0.6669, 0.8731], ["O", 0.9258, 0.663, 0.7288], ["O", 0.3104, 0.6016, 0.7929], ["O", 0.6669, 0.6733, 0.7297], ["O", 0.0982, 0.2328, 0.7307], ["Hf", 0.293, 0.3252, 0.7527], ["O", 0.4584, 0.9863, 0.9052], ["Zr", 0.5706, 0.1974, 0.8755], ["O", 0.905, 0.9212, 0.7237], ["O", 0.5358, 0.5184, 0.9603], ["Zr", 0.4674, 0.8263, 0.9308], ["O", 0.1275, 0.297, 0.7845], ["O", 0.1196, 0.3027, 0.6729], ["O", 0.8707, 0.778, 0.9094], ["O", 0.3317, 0.6505, 0.959], ["Zr", 0.4805, 0.308, 0.8105], ["Zr", 0.9758, 0.9278, 0.8752], ["O", 0.4671, 0.1253, 0.7918], ["O", 0.7545, 0.2324, 0.7751], ["O", 0.0746, 0.9267, 0.792], ["Zr", 0.9439, 0.2557, 0.7586], ["O", 0.6389, 0.826, 0.6721], ["O", 0.2632, 0.826, 0.845], ["O", 0.7053, 0.7267, 0.7848], ["Zr", 0.9793, 0.1414, 0.9315], ["O", 0.8619, 0.0303, 0.8958], ["O", 0.5983, 0.0469, 0.8466], ["O", 0.1628, 0.2841, 0.8408], ["O", 0.9613, 0.378, 0.7203], ["Zr", 0.9709, 0.1186, 0.6961], ["O", 0.1443, 0.0486, 0.849], ["O", 0.6696, 0.3248, 0.8387], ["O", 0.3994, 0.9655, 0.7422], ["O", 0.335, 0.6201, 0.6732], ["Hf", 0.2026, 0.4791, 0.9299], ["O", 0.9717, 0.0104, 0.961], ["O", 0.1525, 0.8536, 0.9605], ["O", 0.5513, 0.8335, 0.7274], ["O", 0.4482, 0.451, 0.7822], ["O", 0.8153, 0.1207, 0.6703], ["Zr", 0.2572, 0.2281, 0.873], ["Hf", 0.438, 0.5964, 0.8755], ["O", 0.998, 0.9832, 0.6704], ["Zr", 0.5906, 0.2195, 0.7506], ["O", 0.4149, 0.221, 0.8509], ["Zr", 0.0605, 0.102, 0.8097], ["Zr", 0.361, 0.7718, 0.7547], ["O", 0.4961, 0.7545, 0.8424], ["O", 0.2383, 0.5509, 0.8573], ["O", 0.9976, 0.5211, 0.957], ["O", 0.3005, 0.4154, 0.9012], ["Zr", 0.6344, 0.9979, 0.6945], ["O", 0.3684, 0.18, 0.9597], ["Zr", 0.7478, 0.886, 0.752], ["Hf", 0.8614, 0.4816, 0.6969], ["O", 0.1749, 0.8638, 0.6736], ["Zr", 0.138, 0.4438, 0.8186], ["O", 0.1561, 0.8431, 0.9041], ["Zr", 0.062, 0.7562, 0.8139], ["Hf", 0.1647, 0.4836, 0.6995], ["O", 0.9732, 0.5599, 0.9028], ["Zr", 0.51, 0.643, 0.8042], ["Zr", 0.5179, 0.6379, 0.6971], ["O", 0.1195, 0.0979, 0.9048], ["O", 0.3441, 0.4858, 0.7239], ["O", 0.2166, 0.6448, 0.7283], ["O", 0.7061, 0.4138, 0.7301], ["O", 0.4032, 0.1941, 0.9046], ["O", 0.8903, 0.9904, 0.8408], ["O", 0.892, 0.0525, 0.7799], ["O", 0.5338, 0.5138, 0.6703], ["O", 0.5824, 0.1401, 0.7101], ["Zr", 0.8032, 0.1074, 0.8578], ["O", 0.7308, 0.354, 0.6687], ["O", 0.6558, 0.4006, 0.7842], ["Zr", 0.8294, 0.4009, 0.8077], ["O", 0.2626, 0.8339, 0.7885], ["O", 0.6798, 0.3435, 0.9587], ["O", 0.8909, 0.6092, 0.7926], ["O", 0.2701, 0.1832, 0.7917], ["Zr", 0.3511, 0.0305, 0.6966], ["Zr", 0.7558, 0.5871, 0.7563], ["O", 0.3905, 0.2129, 0.7407], ["O", 0.632, 0.8222, 0.9582], ["O", 0.173, 0.9604, 0.7262], ["O", 0.3499, 0.1691, 0.6715], ["O", 0.9122, 0.2749, 0.8325], ["O", 0.5742, 0.7649, 0.9026], ["O", 0.8417, 0.1946, 0.9557], ["O", 0.0323, 0.5592, 0.8339], ["O", 0.5696, 0.533, 0.9045], ["O", 0.1601, 0.325, 0.9591], ["Hf", 0.6814, 0.6961, 0.9315], ["O", 0.799, 0.0789, 0.7274], ["Zr", 0.2667, 0.0136, 0.7681], ["Zr", 0.5278, 0.3602, 0.9337], ["Zr", 0.9946, 0.7103, 0.9326], ["O", 0.0379, 0.5214, 0.6714], ["O", 0.4383, 0.9551, 0.9607], ["O", 0.2984, 0.6748, 0.9052], ["O", 0.4616, 0.9586, 0.6694], ["Hf", 0.0019, 0.8308, 0.6996], ["O", 0.4824, 0.509, 0.8403], ["Zr", 0.445, 0.8893, 0.8229], ["O", 0.6727, 0.3611, 0.9045], ["O", 0.7568, 0.2029, 0.8914], ["O", 0.8745, 0.6596, 0.6723]]}, "structure_after_r2scan": {"lattice_angstrom": [[9.567, 5.524, 0.0], [-9.567, 5.524, 0.0], [0.0, 0.0, 44.536]], "sites_fractional": [["Ga", 0.0059, 0.5031, 0.6299], ["Ga", 0.1707, 0.8369, 0.6318], ["Ga", 0.0026, 0.9977, 0.6279], ["Ga", 0.1637, 0.3288, 0.6308], ["Ga", 0.3359, 0.6618, 0.6321], ["Ga", 0.3382, 0.1703, 0.6296], ["Ga", 0.5056, 0.4989, 0.6298], ["Ga", 0.6674, 0.832, 0.6302], ["Ga", 0.4944, 0.9941, 0.6277], ["Ga", 0.6743, 0.3354, 0.6302], ["Ga", 0.8391, 0.6649, 0.6307], ["Ga", 0.8319, 0.1639, 0.6287], ["N", 0.1742, 0.6714, 0.6169], ["N", 0.3324, 0.0009, 0.6149], ["N", 0.1689, 0.1669, 0.6156], ["N", 0.3334, 0.4943, 0.6164], ["N", 0.499, 0.828, 0.6155], ["N", 0.5071, 0.3343, 0.6155], ["N", 0.6735, 0.6688, 0.616], ["N", 0.8344, 0.9976, 0.6152], ["N", 0.6646, 0.1627, 0.6157], ["N", 0.8402, 0.5022, 0.6147], ["N", 0.0037, 0.832, 0.6155], ["N", 0.9989, 0.3324, 0.6158], ["Ga", 0.1684, 0.6681, 0.5726], ["Ga", 0.3324, 0.9998, 0.5715], ["Ga", 0.1673, 0.1674, 0.5718], ["Ga", 0.3332, 0.4993, 0.5724], ["Ga", 0.4994, 0.8318, 0.5718], ["Ga", 0.5013, 0.3337, 0.5719], ["Ga", 0.6683, 0.6673, 0.5721], ["Ga", 0.833, 0.9992, 0.5715], ["Ga", 0.6663, 0.1666, 0.5717], ["Ga", 0.8344, 0.5007, 0.5716], ["Ga", 0.0005, 0.8324, 0.5719], ["Ga", 0.0, 0.3336, 0.5718], ["N", 0.0, 0.5, 0.5573], ["N", 0.1667, 0.8333, 0.5573], ["N", 0.0, 0.0, 0.5573], ["N", 0.1667, 0.3333, 0.5573], ["N", 0.3333, 0.6667, 0.5573], ["N", 0.3333, 0.1667, 0.5573], ["N", 0.5, 0.5, 0.5573], ["N", 0.6667, 0.8333, 0.5573], ["N", 0.5, 0.0, 0.5573], ["N", 0.6667, 0.3333, 0.5573], ["N", 0.8333, 0.6667, 0.5573], ["N", 0.8333, 0.1667, 0.5573], ["Ga", 0.0, 0.5, 0.5134], ["Ga", 0.1667, 0.8333, 0.5134], ["Ga", 0.0, 0.0, 0.5134], ["Ga", 0.1667, 0.3333, 0.5134], ["Ga", 0.3333, 0.6667, 0.5134], ["Ga", 0.3333, 0.1667, 0.5134], ["Ga", 0.5, 0.5, 0.5134], ["Ga", 0.6667, 0.8333, 0.5134], ["Ga", 0.5, 0.0, 0.5134], ["Ga", 0.6667, 0.3333, 0.5134], ["Ga", 0.8333, 0.6667, 0.5134], ["Ga", 0.8333, 0.1667, 0.5134], ["N", 0.1667, 0.6667, 0.499], ["N", 0.3333, 1.0, 0.499], ["N", 0.1667, 0.1667, 0.499], ["N", 0.3333, 0.5, 0.499], ["N", 0.5, 0.8333, 0.499], ["N", 0.5, 0.3333, 0.499], ["N", 0.6667, 0.6667, 0.499], ["N", 0.8333, 1.0, 0.499], ["N", 0.6667, 0.1667, 0.499], ["N", 0.8333, 0.5, 0.499], ["N", 0.0, 0.8333, 0.499], ["N", 1.0, 0.3333, 0.499], ["Ga", 0.1667, 0.6667, 0.455], ["Ga", 0.3333, 1.0, 0.455], ["Ga", 0.1667, 0.1667, 0.455], ["Ga", 0.3333, 0.5, 0.455], ["Ga", 0.5, 0.8333, 0.455], ["Ga", 0.5, 0.3333, 0.455], ["Ga", 0.6667, 0.6667, 0.455], ["Ga", 0.8333, 1.0, 0.455], ["Ga", 0.6667, 0.1667, 0.455], ["Ga", 0.8333, 0.5, 0.455], ["Ga", 0.0, 0.8333, 0.455], ["Ga", 1.0, 0.3333, 0.455], ["N", 0.0, 0.5, 0.4407], ["N", 0.1667, 0.8333, 0.4407], ["N", 0.0, 0.0, 0.4407], ["N", 0.1667, 0.3333, 0.4407], ["N", 0.3333, 0.6667, 0.4407], ["N", 0.3333, 0.1667, 0.4407], ["N", 0.5, 0.5, 0.4407], ["N", 0.6667, 0.8333, 0.4407], ["N", 0.5, 0.0, 0.4407], ["N", 0.6667, 0.3333, 0.4407], ["N", 0.8333, 0.6667, 0.4407], ["N", 0.8333, 0.1667, 0.4407], ["Ga", 0.0, 0.5, 0.3967], ["Ga", 0.1667, 0.8333, 0.3967], ["Ga", 0.0, 0.0, 0.3967], ["Ga", 0.1667, 0.3333, 0.3967], ["Ga", 0.3333, 0.6667, 0.3967], ["Ga", 0.3333, 0.1667, 0.3967], ["Ga", 0.5, 0.5, 0.3967], ["Ga", 0.6667, 0.8333, 0.3967], ["Ga", 0.5, 0.0, 0.3967], ["Ga", 0.6667, 0.3333, 0.3967], ["Ga", 0.8333, 0.6667, 0.3967], ["Ga", 0.8333, 0.1667, 0.3967], ["N", 0.1667, 0.6667, 0.3824], ["N", 0.3333, 1.0, 0.3824], ["N", 0.1667, 0.1667, 0.3824], ["N", 0.3333, 0.5, 0.3824], ["N", 0.5, 0.8333, 0.3824], ["N", 0.5, 0.3333, 0.3824], ["N", 0.6667, 0.6667, 0.3824], ["N", 0.8333, 1.0, 0.3824], ["N", 0.6667, 0.1667, 0.3824], ["N", 0.8333, 0.5, 0.3824], ["N", 0.0, 0.8333, 0.3824], ["N", 1.0, 0.3333, 0.3824], ["H", 0.3333, 1.0, 0.3595], ["H", 0.1667, 0.1667, 0.3595], ["H", 0.3333, 0.5, 0.3595], ["H", 0.5, 0.8333, 0.3595], ["H", 0.6667, 0.6667, 0.3595], ["H", 0.6667, 0.1667, 0.3595], ["H", 0.8333, 0.5, 0.3595], ["H", 0.0, 0.8333, 0.3595], ["H", 1.0, 0.3333, 0.3595], ["Ga", 0.9978, 0.5039, 0.9987], ["Ga", 0.1646, 0.8372, 0.0014], ["Ga", 0.9949, 0.999, 0.0004], ["Ga", 0.1647, 0.3302, 0.0005], ["Ga", 0.3312, 0.6644, 0.0005], ["Ga", 0.3349, 0.1692, 0.0001], ["Ga", 0.5021, 0.5038, 0.0006], ["Ga", 0.6624, 0.8359, 0.9999], ["Ga", 0.4907, 0.9959, 0.0005], ["Ga", 0.6669, 0.3346, 1.0], ["Ga", 0.8291, 0.6662, 0.0016], ["Ga", 0.831, 0.1698, 0.9975], ["N", 0.1655, 0.6685, 0.0138], ["N", 0.3301, 0.0023, 0.0155], ["N", 0.1657, 0.1647, 0.0142], ["N", 0.332, 0.4977, 0.0143], ["N", 0.4958, 0.8322, 0.0148], ["N", 0.5013, 0.3362, 0.0145], ["N", 0.6655, 0.6715, 0.015], ["N", 0.8282, 0.0033, 0.0139], ["N", 0.6622, 0.1641, 0.0129], ["N", 0.832, 0.5005, 0.0148], ["N", 0.9958, 0.8336, 0.0151], ["N", 0.9983, 0.3358, 0.0132], ["Ga", 0.1663, 0.6666, 0.058], ["Ga", 0.3331, 0.0006, 0.0587], ["Ga", 0.1668, 0.1663, 0.0581], ["Ga", 0.3333, 0.4996, 0.0583], ["Ga", 0.4997, 0.8332, 0.0584], ["Ga", 0.5004, 0.3337, 0.0582], ["Ga", 0.6666, 0.6676, 0.0585], ["Ga", 0.8323, 0.0007, 0.0578], ["Ga", 0.6665, 0.1662, 0.0575], ["Ga", 0.8334, 0.5, 0.0584], ["Ga", 0.9994, 0.8336, 0.0586], ["Ga", 0.9993, 0.3336, 0.0575], ["N", 0.0, 0.5, 0.0727], ["N", 0.1667, 0.8333, 0.0727], ["N", 0.0, 0.0, 0.0727], ["N", 0.1667, 0.3333, 0.0727], ["N", 0.3333, 0.6667, 0.0727], ["N", 0.3333, 0.1667, 0.0727], ["N", 0.5, 0.5, 0.0727], ["N", 0.6667, 0.8333, 0.0727], ["N", 0.5, 0.0, 0.0727], ["N", 0.6667, 0.3333, 0.0727], ["N", 0.8333, 0.6667, 0.0727], ["N", 0.8333, 0.1667, 0.0727], ["Ga", 0.0, 0.5, 0.1166], ["Ga", 0.1667, 0.8333, 0.1166], ["Ga", 0.0, 0.0, 0.1166], ["Ga", 0.1667, 0.3333, 0.1166], ["Ga", 0.3333, 0.6667, 0.1166], ["Ga", 0.3333, 0.1667, 0.1166], ["Ga", 0.5, 0.5, 0.1166], ["Ga", 0.6667, 0.8333, 0.1166], ["Ga", 0.5, 0.0, 0.1166], ["Ga", 0.6667, 0.3333, 0.1166], ["Ga", 0.8333, 0.6667, 0.1166], ["Ga", 0.8333, 0.1667, 0.1166], ["N", 0.1667, 0.6667, 0.131], ["N", 0.3333, 1.0, 0.131], ["N", 0.1667, 0.1667, 0.131], ["N", 0.3333, 0.5, 0.131], ["N", 0.5, 0.8333, 0.131], ["N", 0.5, 0.3333, 0.131], ["N", 0.6667, 0.6667, 0.131], ["N", 0.8333, 1.0, 0.131], ["N", 0.6667, 0.1667, 0.131], ["N", 0.8333, 0.5, 0.131], ["N", 0.0, 0.8333, 0.131], ["N", 1.0, 0.3333, 0.131], ["Ga", 0.1667, 0.6667, 0.1749], ["Ga", 0.3333, 1.0, 0.1749], ["Ga", 0.1667, 0.1667, 0.1749], ["Ga", 0.3333, 0.5, 0.1749], ["Ga", 0.5, 0.8333, 0.1749], ["Ga", 0.5, 0.3333, 0.1749], ["Ga", 0.6667, 0.6667, 0.1749], ["Ga", 0.8333, 1.0, 0.1749], ["Ga", 0.6667, 0.1667, 0.1749], ["Ga", 0.8333, 0.5, 0.1749], ["Ga", 0.0, 0.8333, 0.1749], ["Ga", 1.0, 0.3333, 0.1749], ["N", 0.0, 0.5, 0.1893], ["N", 0.1667, 0.8333, 0.1893], ["N", 0.0, 0.0, 0.1893], ["N", 0.1667, 0.3333, 0.1893], ["N", 0.3333, 0.6667, 0.1893], ["N", 0.3333, 0.1667, 0.1893], ["N", 0.5, 0.5, 0.1893], ["N", 0.6667, 0.8333, 0.1893], ["N", 0.5, 0.0, 0.1893], ["N", 0.6667, 0.3333, 0.1893], ["N", 0.8333, 0.6667, 0.1893], ["N", 0.8333, 0.1667, 0.1893], ["Ga", 0.0, 0.5, 0.2333], ["Ga", 0.1667, 0.8333, 0.2333], ["Ga", 0.0, 0.0, 0.2333], ["Ga", 0.1667, 0.3333, 0.2333], ["Ga", 0.3333, 0.6667, 0.2333], ["Ga", 0.3333, 0.1667, 0.2333], ["Ga", 0.5, 0.5, 0.2333], ["Ga", 0.6667, 0.8333, 0.2333], ["Ga", 0.5, 0.0, 0.2333], ["Ga", 0.6667, 0.3333, 0.2333], ["Ga", 0.8333, 0.6667, 0.2333], ["Ga", 0.8333, 0.1667, 0.2333], ["N", 0.1667, 0.6667, 0.2476], ["N", 0.3333, 1.0, 0.2476], ["N", 0.1667, 0.1667, 0.2476], ["N", 0.3333, 0.5, 0.2476], ["N", 0.5, 0.8333, 0.2476], ["N", 0.5, 0.3333, 0.2476], ["N", 0.6667, 0.6667, 0.2476], ["N", 0.8333, 1.0, 0.2476], ["N", 0.6667, 0.1667, 0.2476], ["N", 0.8333, 0.5, 0.2476], ["N", 0.0, 0.8333, 0.2476], ["N", 1.0, 0.3333, 0.2476], ["H", 0.3333, 1.0, 0.2705], ["H", 0.1667, 0.1667, 0.2705], ["H", 0.3333, 0.5, 0.2705], ["H", 0.5, 0.8333, 0.2705], ["H", 0.6667, 0.6667, 0.2705], ["H", 0.6667, 0.1667, 0.2705], ["H", 0.8333, 0.5, 0.2705], ["H", 0.0, 0.8333, 0.2705], ["H", 1.0, 0.3333, 0.2705], ["O", 0.9813, 0.7691, 0.8523], ["Zr", 0.8412, 0.3554, 0.9256], ["O", 0.0105, 0.4391, 0.7838], ["O", 0.5395, 0.8454, 0.7869], ["Zr", 0.3153, 0.0012, 0.93], ["O", 0.0243, 0.3459, 0.9128], ["O", 0.8237, 0.6692, 0.96], ["Zr", 0.1469, 0.6601, 0.8742], ["O", 0.9341, 0.6723, 0.7281], ["O", 0.3154, 0.6055, 0.794], ["O", 0.675, 0.6825, 0.7292], ["O", 0.1019, 0.2461, 0.7294], ["Hf", 0.2954, 0.3271, 0.7521], ["O", 0.4576, 0.9789, 0.9047], ["Zr", 0.5719, 0.1969, 0.8745], ["O", 0.9061, 0.9291, 0.723], ["O", 0.5331, 0.515, 0.9594], ["Zr", 0.468, 0.8218, 0.9309], ["O", 0.1321, 0.3007, 0.784], ["O", 0.1189, 0.3039, 0.6719], ["O", 0.8723, 0.7783, 0.9092], ["O", 0.3313, 0.6451, 0.9591], ["Zr", 0.4872, 0.3159, 0.8106], ["Zr", 0.972, 0.9272, 0.8747], ["O", 0.4758, 0.1407, 0.7887], ["O", 0.7609, 0.2456, 0.7743], ["O", 0.0812, 0.9295, 0.7914], ["Zr", 0.9475, 0.2617, 0.7587], ["O", 0.6376, 0.8301, 0.6718], ["O", 0.2621, 0.8199, 0.8458], ["O", 0.711, 0.7323, 0.7845], ["Zr", 0.9784, 0.14, 0.9313], ["O", 0.8619, 0.0311, 0.8952], ["O", 0.5982, 0.0457, 0.8456], ["O", 0.1667, 0.2815, 0.8403], ["O", 0.9619, 0.3822, 0.7201], ["Zr", 0.9701, 0.123, 0.6961], ["O", 0.1439, 0.0434, 0.8483], ["O", 0.6705, 0.3273, 0.838], ["O", 0.3863, 0.9545, 0.7399], ["O", 0.3359, 0.6217, 0.6732], ["Hf", 0.2104, 0.4737, 0.9297], ["O", 0.9703, 0.0074, 0.9603], ["O", 0.1528, 0.854, 0.9602], ["O", 0.5519, 0.8362, 0.7274], ["O", 0.4522, 0.4548, 0.7808], ["O", 0.8135, 0.1223, 0.6701], ["Zr", 0.2584, 0.2209, 0.8724], ["Hf", 0.4451, 0.5913, 0.8752], ["O", 0.9979, 0.9887, 0.6699], ["Zr", 0.5999, 0.2389, 0.7499], ["O", 0.4139, 0.2118, 0.8493], ["Zr", 0.0653, 0.1035, 0.809], ["Zr", 0.3625, 0.7734, 0.755], ["O", 0.5041, 0.7502, 0.8426], ["O", 0.2446, 0.549, 0.8571], ["O", 0.9918, 0.5231, 0.957], ["O", 0.3054, 0.4094, 0.9004], ["Zr", 0.6329, 0.0014, 0.6949], ["O", 0.3692, 0.1777, 0.959], ["Zr", 0.7496, 0.8917, 0.752], ["Hf", 0.867, 0.4895, 0.6966], ["O", 0.1782, 0.873, 0.6734], ["Zr", 0.1405, 0.4427, 0.8189], ["O", 0.1589, 0.8351, 0.9039], ["Zr", 0.0713, 0.7644, 0.8154], ["Hf", 0.1672, 0.483, 0.6999], ["O", 0.9702, 0.5574, 0.9022], ["Zr", 0.5149, 0.6426, 0.8037], ["Zr", 0.5215, 0.6421, 0.6974], ["O", 0.1181, 0.0949, 0.9041], ["O", 0.3493, 0.4874, 0.7231], ["O", 0.2191, 0.6405, 0.7293], ["O", 0.7106, 0.4284, 0.7292], ["O", 0.4046, 0.1893, 0.9035], ["O", 0.8924, 0.9942, 0.8398], ["O", 0.8984, 0.0579, 0.7791], ["O", 0.539, 0.5213, 0.67], ["O", 0.5821, 0.1436, 0.7111], ["Zr", 0.805, 0.1093, 0.8571], ["O", 0.7353, 0.3592, 0.6687], ["O", 0.6652, 0.416, 0.7845], ["Zr", 0.837, 0.4107, 0.8079], ["O", 0.2741, 0.843, 0.7896], ["O", 0.679, 0.342, 0.9583], ["O", 0.9055, 0.619, 0.7921], ["O", 0.2741, 0.1873, 0.7904], ["Zr", 0.3535, 0.0427, 0.6969], ["Zr", 0.7678, 0.6, 0.7567], ["O", 0.3927, 0.2161, 0.7385], ["O", 0.633, 0.8211, 0.9579], ["O", 0.1734, 0.9748, 0.7257], ["O", 0.3526, 0.1773, 0.6704], ["O", 0.9152, 0.2766, 0.8318], ["O", 0.5745, 0.7607, 0.9025], ["O", 0.843, 0.1946, 0.9553], ["O", 0.0358, 0.5604, 0.8345], ["O", 0.5755, 0.5326, 0.9036], ["O", 0.1615, 0.3194, 0.9589], ["Hf", 0.6832, 0.6949, 0.9314], ["O", 0.7993, 0.0842, 0.7274], ["Zr", 0.2725, 0.0178, 0.7676], ["Zr", 0.5276, 0.3565, 0.9332], ["Zr", 0.9948, 0.7087, 0.9327], ["O", 0.0419, 0.5241, 0.6713], ["O", 0.4388, 0.9518, 0.9604], ["O", 0.2999, 0.6676, 0.9052], ["O", 0.4655, 0.9695, 0.6693], ["Hf", 0.0057, 0.8395, 0.6994], ["O", 0.4868, 0.5033, 0.8393], ["Zr", 0.4451, 0.8794, 0.8239], ["O", 0.6724, 0.3592, 0.9038], ["O", 0.761, 0.206, 0.8904], ["O", 0.881, 0.6662, 0.6717]]}, "definitions": "The barrier for holes is the channel's valence edge less the insulator's, and that for electrons is the insulator's conduction edge less the channel's. By our own rule, the glass's valence edge passes over one filled level for every 20 anions, which in oxides usually puts it 0.2 to 0.7 eV under the highest, and with nitrogen can put it further. Its conduction edge passes over up to as many empty levels that are spread over fewer than ten atoms.", "notes_on_the_results": {"known_limit": "Against 12 measured cases on GaN and SiC, ten of this method's conduction edges were within about 0.8 eV, as often high as low. MgO's was about 3 eV too low, and that of an oxide of Al and Ti 1.5 eV too high. So a change in the barrier for electrons between insulators was no better than predicting none. "}, "run_times": ["r²SCAN and HSE06 on the channel's crystal (4 atoms): 11 s on 16 vCPUs (Intel Xeon).", "melt, quench and vibrations of the glass with PET-MAD, 6 runs (105 atoms): 776 to 2,480 s each on 4 vCPUs (AMD EPYC, Intel Xeon).", "r²SCAN relaxation of the glass in the DFT code, 6 runs (105 atoms): 126 to 591 s each on 16 vCPUs (AMD EPYC, Intel Xeon).", "levels of the glass in the DFT code, once with HSE06 and twice with dielectric-dependent PBE0, 6 runs (105 atoms): 230 to 538 s each on 16 vCPUs (AMD EPYC, Intel Xeon).", "melt and quench of the insulator on the channel with PET-MAD, 10 runs (282 atoms): 993 to 2,951 s each on 16 vCPUs (AMD EPYC).", "r²SCAN relaxation of the stack in the DFT code, 10 runs (372 atoms): 330 to 698 s each on 16 vCPUs (AMD EPYC, Intel Xeon)."]}